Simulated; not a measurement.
{"material": "AlN with Ca on 16.7% of the cation sites and Si on 16.7% of the cation sites, as a (0001) film at -2% biaxial strain", "series": ["AlN with 8 X on cation sites and 8 Si on cation sites, in a cell of 48 formula units, as a film at -2% strain: the element X changes", "AlN with 8 Ca on cation sites and 8 X on cation sites, in a cell of 48 formula units, as a film at -2% strain: the element X changes", "AlN with n Ca on cation sites and n Si on cation sites, in a cell of 48 formula units, as a film at -2% strain: the number n changes", "AlN with 8 Ca on cation sites and 8 Si on cation sites, in a cell of 48 formula units, as a film: the strain changes"], "method": "Plane-wave PAW DFT in our DFT code, with static nuclei, in a neutral periodic cell of 48 formula units, Al32Ca8Si8N48. Structures were searched with the learned potential PET-MAD, which also proposed the steps, and relaxed on r²SCAN+rVV10's forces at the k-point (¼, ¼, ¼). Values in r²SCAN, PBEsol and LDA are each relaxed again in that functional, on its own lattice, and HSE06's are single points on the r²SCAN+rVV10 structures. Energies, gaps and charges are taken on four k-points that include Γ, after a search for lower electronic states, which also tries spin in the main method, and in the others if the gap is narrow. A gap is between the last filled and the first empty level there, a defect's included. The smooth cutoff is centred at 570 eV, or 510 eV in HSE06. The film is a bulk cell with no surfaces, whose plane is held at this strain from the same composition's stress-free wurtzite phase (positive is tensile). Its height is free. The cations are in one fixed quasi-random arrangement. Coordinations are Hoppe's effective ones, with their weighted bond lengths. The dopants' and vacancies' sites aren't searched again in the reversed state, so it can differ in energy. Uniform reversal is a climbing elastic band on which the columns of atoms along c are held in step. The atoms are otherwise free. A barrier is its top over the starting state. That top wasn't tested for a second unstable direction, so a lower way may lie beside it. The polarisation is half the charge that a reversal moves along c, by Berry phases. Those phases, and the images' and the reversed state's energies, are at (¼, ¼, ¼). The steepest slope is the field along c at which the band's own path would run downhill throughout. Nothing is relaxed in a field, so it only estimates the intrinsic coercive field. Real films switch by nuclei and moving walls, at lower fields. The free path holds no atoms, and its barrier depends on the cell's size. It was searched with PET-MAD, on which its way between the saddles rests. The other methods have only the saddle that is highest in the main one.", "known_errors": ["The checks against measurements give mean differences, for r²SCAN+rVV10 unless another method is named. Our marks were set beforehand. A value's is in brackets, and changes between compositions or stresses have to be within 50% of their size, with 80% going the right way.", "The polarisation, against the remanent one of AlScN, AlBN, AlYN, AlGdN, GaScN and ZnMgO films: 7% off on 15 values (mark 10%); the changes are 37% off; 6 of 6 go the right way. This met our marks.", "The steepest slope of a uniform reversal's energy against its polarisation, in stress-free cells, against alloy films' coercive fields: 4.0 times as large on 9 values (mark 50%). This missed our marks. In clamped AlScN it's 6 times. Films switch by nuclei and moving walls.", "That slope's relative changes, against those of coercive fields: the changes are 39% off; 12 of 14 go the right way. This met our marks.", "Barriers have no measured values. Other dopants weren't checked, nor the effects of vacancies.", "VASP's r²SCAN+rVV10 differs by 1% on 6 barriers (of 228 meV per formula unit on average).", "In undoped crystals, on 24 barriers (of 409 meV per formula unit on average), the differences from the RPA are 3% for r²SCAN+rVV10, 4% for r²SCAN, 8% for PBEsol, 4% for LDA and 2% for HSE06.", "The free path is searched twice, the second time harder, and the lower sound one is kept. ", "Our DFT code warns that the Berry phases' mesh is coarse, but 2×2×4 k-points changed 7 polarisations by 0.2% at most.", "Another quasi-random arrangement of the dopants changed 12 uniform barriers by 4% on average, and 19 meV per formula unit at most."], "starting_state": {"r²SCAN+rVV10": {"a_A": 3.117, "c_A": 5.146, "c_over_a": 1.651, "mean_u": 0.3775, "least_and_most_buckling_of_a_column_A": [0.24, 0.8], "volume_per_cation_site_A3": 21.65, "by_element": {"Al": {"coordination": 3.8, "bond_A": 1.877, "bader_charge_e": 2.49}, "Ca": {"coordination": 4.0, "bond_A": 2.235, "bader_charge_e": 1.42}, "Si": {"coordination": 3.8, "bond_A": 1.76, "bader_charge_e": 3.14}, "N": {"coordination": 3.3, "bond_A": 1.854, "bader_charge_e": -2.42}}, "mean_stress_in_the_plane_GPa": -8.0}, "gap_eV": {"r²SCAN+rVV10": 3.05, "HSE06": 3.82}}, "uniform_reversal": {"by the layered hexagonal structure": {"motion": "Each buckled layer flattens, and buckles the other way.", "barrier_meV_per_formula_unit": {"r²SCAN+rVV10": 585.6, "r²SCAN": 581.2, "PBEsol": 547.1, "LDA": 562.0, "HSE06": 585.1}, "polarisation_uC_per_cm2": {"r²SCAN+rVV10": 136.7, "r²SCAN": 136.1, "PBEsol": 136.1, "LDA": 138.5}, "reversed_state's_energy_meV_per_formula_unit": {"r²SCAN+rVV10": -10.5, "r²SCAN": -10.1, "PBEsol": -9.5, "LDA": -10.5}, "no_field": "In r²SCAN+rVV10, r²SCAN, PBEsol and LDA the band takes another way, or is too irregular for one.", "r²SCAN+rVV10": {"anions'_mean_travel_against_the_cations_A": 1.256, "effective_charge_of_an_anion_over_that_travel_e": -2.94, "images": {"charge_switched_uC_per_cm2": [0.0, 0.6, 3.5, 15.2, 48.3, 96.4, 149.2, 190.0, 230.8, 259.2, 270.3, 272.9, 273.5], "energy_meV_per_formula_unit": [0.0, 6.6, 38.4, 130.8, 354.7, 539.0, 585.3, 534.4, 341.6, 129.1, 30.4, -3.0, -10.5], "largest_force_left_eV_per_A": 0.08}}, "top": {"r²SCAN+rVV10": {"a_A": 3.117, "c_A": 5.081, "c_over_a": 1.63, "mean_u": 0.512, "least_and_most_buckling_of_a_column_A": [-0.1, 0.07], "volume_per_cation_site_A3": 21.37, "by_element": {"Al": {"coordination": 3.4, "bond_A": 1.826, "bader_charge_e": 2.49}, "Ca": {"coordination": 4.4, "bond_A": 2.238, "bader_charge_e": 1.41}, "Si": {"coordination": 3.6, "bond_A": 1.718, "bader_charge_e": 3.12}, "N": {"coordination": 3.0, "bond_A": 1.803, "bader_charge_e": -2.41}}, "mean_stress_in_the_plane_GPa": -22.5}, "gap_eV": {"r²SCAN+rVV10": 1.63, "HSE06": 2.41}}}}, "lowest_free_path_found": {"search": "PET-MAD relaxed 10 paths, towards 1 reversed state. The one that was kept, by its r²SCAN+rVV10 top, began as the route by the layered hexagonal structure, taken by single columns. It has 16 high summits in PET-MAD, of which r²SCAN+rVV10 refined 1.", "barrier_meV_per_formula_unit": {"r²SCAN+rVV10": 67.0, "r²SCAN": 63.4, "PBEsol": 66.5, "LDA": 69.6, "HSE06": 64.2}, "r²SCAN+rVV10": {"barrier_eV_per_cell": 3.22, "barrier_over_the_lowest_uniform_one": 0.11, "columns_at_the_top": {"under a fifth of the way": 11, "on their way": 1, "over four fifths of the way": 12}}, "top": {"r²SCAN+rVV10": {"a_A": 3.117, "c_A": 5.261, "c_over_a": 1.688, "mean_u": 0.5131, "least_and_most_buckling_of_a_column_A": [-0.86, 0.83], "volume_per_cation_site_A3": 22.13, "by_element": {"Al": {"coordination": 3.9, "bond_A": 1.876, "bader_charge_e": 2.5}, "Ca": {"coordination": 4.0, "bond_A": 2.253, "bader_charge_e": 1.43}, "Si": {"coordination": 3.7, "bond_A": 1.75, "bader_charge_e": 3.11}, "N": {"coordination": 3.3, "bond_A": 1.85, "bader_charge_e": -2.42}}, "mean_stress_in_the_plane_GPa": -6.8}, "gap_eV": {"r²SCAN+rVV10": 2.73, "HSE06": 3.54}}}, "changes": {"from": "AlN with Ca on 16.7% of the cation sites and Si on 16.7% of the cation sites, as a (0001) film at 0% biaxial strain", "the barrier to uniform reversal by the layered hexagonal structure, in meV per formula unit": {"r²SCAN+rVV10": 101.1, "r²SCAN": 95.7, "PBEsol": 108.8, "LDA": 116.6, "HSE06": 101.2, "methods_agree_on_the_sign": "yes"}, "the barrier on the lowest free path found, in meV per formula unit": {"r²SCAN+rVV10": 2.1, "r²SCAN": 0.4, "PBEsol": 2.9, "LDA": 4.6, "HSE06": -0.2, "methods_agree_on_the_sign": "too close to tell"}, "the polarisation that reverses by the layered hexagonal structure, in μC/cm²": {"r²SCAN+rVV10": 9.2, "r²SCAN": 9.0, "PBEsol": 9.5, "LDA": 9.9, "methods_agree_on_the_sign": "yes"}}, "r²SCAN+rVV10_structure_at_the_top_by_the_layered_hexagonal_structure": {"cell_A": [[9.351, 0.0, 0.0], [0.0, 10.797, 0.0], [0.0, 0.0, 10.161]], "fractional_positions": {"Al": "0.0002 0.0017 0.9730; 0.1884 0.2455 0.9647; 0.0071 0.1635 0.1827; 0.9921 0.9939 0.4603; 0.1822 0.2521 0.4576; 0.0044 0.1673 0.7471; 0.1608 0.3996 0.7099; 0.9891 0.6743 0.2363; 0.1675 0.9035 0.1801; 0.0053 0.5017 0.4743; 0.9498 0.6472 0.7120; 0.1375 0.9080 0.7349; 0.3499 0.1573 0.1965; 0.4944 0.4124 0.2119; 0.5021 0.2743 0.5204; 0.3178 0.5014 0.9022; 0.5006 0.7046 0.9548; 0.5055 0.9127 0.2549; 0.4974 0.7363 0.4491; 0.5114 0.9065 0.6543; 0.8480 0.2651 0.9526; 0.6696 0.1827 0.2644; 0.6699 0.0052 0.4449; 0.8559 0.2375 0.4819; 0.6785 0.1656 0.6766; 0.8465 0.4137 0.6722; 0.6702 0.4559 0.0153; 0.8260 0.9254 0.1698; 0.6623 0.5031 0.4442; 0.8211 0.7645 0.4819; 0.6856 0.6938 0.7312; 0.8104 0.9402 0.7811", "Ca": "0.1666 0.4247 0.2096; 0.3580 0.9596 0.9476; 0.3075 0.9976 0.4551; 0.3472 0.1389 0.7180; 0.5419 0.4695 0.7199; 0.3320 0.7052 0.7165; 0.6196 0.0474 0.0058; 0.7971 0.7447 0.9770", "Si": "0.0103 0.4963 0.9618; 0.1458 0.7359 0.9217; 0.1413 0.7407 0.5114; 0.5088 0.2745 0.9020; 0.3329 0.6673 0.2139; 0.3225 0.5042 0.5266; 0.8386 0.4106 0.2788; 0.6628 0.6590 0.2268", "N": "0.0033 0.9946 0.1944; 0.1821 0.2284 0.1731; 0.0248 0.1584 0.4662; 0.1800 0.4192 0.4682; 0.9889 0.0066 0.7509; 0.1633 0.2477 0.7621; 0.0042 0.1721 0.9759; 0.1626 0.4191 0.9604; 0.9694 0.5131 0.2764; 0.1716 0.7343 0.2102; 0.9834 0.6686 0.4906; 0.1269 0.8812 0.4590; 0.0130 0.4906 0.6746; 0.1109 0.7420 0.7396; 0.0108 0.6461 0.9717; 0.1414 0.8850 0.9706; 0.3405 0.9866 0.2027; 0.5037 0.2510 0.2240; 0.3504 0.1894 0.4782; 0.4916 0.4446 0.4960; 0.3243 0.9332 0.7046; 0.5332 0.2680 0.7179; 0.3755 0.1752 0.9482; 0.4850 0.4276 0.9472; 0.3617 0.5219 0.2336; 0.4869 0.7418 0.2652; 0.3013 0.6624 0.4911; 0.5150 0.9079 0.4593; 0.3121 0.4977 0.7086; 0.5360 0.7399 0.6574; 0.3115 0.6660 0.9493; 0.5552 0.8553 0.9638; 0.6686 0.0122 0.2401; 0.8496 0.2561 0.2489; 0.6697 0.1772 0.4774; 0.8289 0.4089 0.4715; 0.6456 0.0109 0.7193; 0.8453 0.2490 0.6982; 0.6657 0.2526 0.9798; 0.8616 0.4261 0.9926; 0.6755 0.4781 0.2453; 0.8192 0.7552 0.2105; 0.6772 0.6651 0.4150; 0.8262 0.9270 0.4837; 0.7548 0.5454 0.7273; 0.8362 0.7826 0.7347; 0.6253 0.6168 0.0572; 0.8227 0.9494 0.9815"}}, "run_times": ["one route's r²SCAN+rVV10 relaxations and elastic bands in our DFT code, with starts and steps from PET-MAD (96 atoms): 1,844 s on 8 vCPUs (AMD EPYC 9755).", "a search for paths with PET-MAD, and its r²SCAN+rVV10 saddles in our DFT code, 2 runs (96 atoms): 1,997 to 7,702 s each on 16 vCPUs (AMD EPYC 9755, Intel Xeon 6975P-C).", "r²SCAN+rVV10 single points in our DFT code, with a search for lower electronic states and Bader charges (96 atoms): 495 s on 8 vCPUs (AMD EPYC 9755).", "the phases, bands and saddle relaxed again in r²SCAN, in our DFT code, with steps from PET-MAD (96 atoms): 583 s on 8 vCPUs (AMD EPYC 9755).", "r²SCAN single points in our DFT code, with a search for lower electronic states (96 atoms): 91 s on 8 vCPUs (AMD EPYC 9755).", "the phases, bands and saddle relaxed again in PBEsol, in our DFT code, with steps from PET-MAD (96 atoms): 438 s on 8 vCPUs (AMD EPYC 9755).", "PBEsol single points in our DFT code, with a search for lower electronic states (96 atoms): 44 s on 8 vCPUs (AMD EPYC 9755).", "the phases, bands and saddle relaxed again in LDA, in our DFT code, with steps from PET-MAD (96 atoms): 602 s on 8 vCPUs (AMD EPYC 9755).", "LDA single points in our DFT code, with a search for lower electronic states (96 atoms): 40 s on 8 vCPUs (AMD EPYC 9755).", "HSE06 single points in our DFT code, with a search for lower electronic states (96 atoms): 36 s on one H100.", "r²SCAN+rVV10 single points in our DFT code, with a search for lower electronic states and Berry phases (96 atoms): 194 s on 8 vCPUs (AMD EPYC 9755).", "r²SCAN single points in our DFT code, with a search for lower electronic states and Berry phases (96 atoms): 134 s on 8 vCPUs (AMD EPYC 9755).", "PBEsol single points in our DFT code, with a search for lower electronic states and Berry phases (96 atoms): 93 s on 8 vCPUs (AMD EPYC 9755).", "LDA single points in our DFT code, with a search for lower electronic states and Berry phases (96 atoms): 80 s on 8 vCPUs (AMD EPYC 9755)."]}